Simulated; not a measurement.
{"formula": "CsK3Na2Sb2", "space_group": "P3m1", "property": "electric field gradients and quadrupole couplings", "method": {"name": "r²SCAN+rVV10", "program": "dft", "known_error": "In our tests on 74 crystals, 83 quadrupole couplings of various elements lay typically 10% from the measured ones, and within 25% four times in five, though small ones can be far off."}, "notes": ["The gradients are for atoms at rest. Vzz is the tensor's principal value of largest size. A coupling is the size of eQVzz/h, for the isotope's tabulated quadrupole moment Q (Stone, IAEA, INDC(NDS)-0833, 2021). A site's number counts its element's sites in the structure's order.", "Spin–orbit coupling is left out, which can move the gradients at and beside Sb. In our tests it moved some heavy elements' by next to nothing, and Bi's in Bi₂Se₃ by over half.", "The remaining notes are on the crystal's structure and ground state.", "Without spin–orbit coupling, a narrow gap in r²SCAN+rVV10 of a compound of Sb, Te, Hg or Tl can be too wide as well as too narrow.", "With spin–orbit coupling a gap in r²SCAN+rVV10 is usually too narrow, so it needn't be nearer the real one than the gap without."], "values": {"sites": {"Cs": {"Vzz_1e21_V_per_m2": -4.01, "asymmetry": 0.0, "isotope": "133Cs", "quadrupole_coupling_size_MHz": 0.332, "highest_NQR_line_MHz": 0.071}, "K1": {"Vzz_1e21_V_per_m2": -0.51, "asymmetry": 0.0, "isotope": "39K", "quadrupole_coupling_size_MHz": 0.739, "highest_NQR_line_MHz": 0.37}, "K2": {"Vzz_1e21_V_per_m2": -0.84, "asymmetry": 0.0, "isotope": "39K", "quadrupole_coupling_size_MHz": 1.23, "highest_NQR_line_MHz": 0.615}, "K3": {"Vzz_1e21_V_per_m2": 0.144, "asymmetry": 0.0, "isotope": "39K", "quadrupole_coupling_size_MHz": 0.21, "highest_NQR_line_MHz": 0.105}, "Na1": {"Vzz_1e21_V_per_m2": 1.83, "asymmetry": 0.0, "isotope": "23Na", "quadrupole_coupling_size_MHz": 4.6, "highest_NQR_line_MHz": 2.3}, "Na2": {"Vzz_1e21_V_per_m2": 1.72, "asymmetry": 0.0, "isotope": "23Na", "quadrupole_coupling_size_MHz": 4.32, "highest_NQR_line_MHz": 2.16}, "Sb1": {"Vzz_1e21_V_per_m2": -2.22, "asymmetry": 0.0, "Vzz_axis": "along c", "isotope": "121Sb", "quadrupole_coupling_size_MHz": 29.1, "highest_NQR_line_MHz": 8.74}, "Sb2": {"Vzz_1e21_V_per_m2": 2.68, "asymmetry": 0.0, "Vzz_axis": "along c (towards a neighbouring K)", "isotope": "121Sb", "quadrupole_coupling_size_MHz": 35.2, "highest_NQR_line_MHz": 10.5}}}, "structure": {"cell": {"a": 5.624, "c": 11.394}, "sites": [["Cs", "1a", 0, 0, 0], ["K", "1a", 0, 0, 0.3316], ["K", "1b", "1/3", "2/3", 0.4974], ["K", "1b", "1/3", "2/3", 0.8169], ["Na", "1c", "2/3", "1/3", 0.1867], ["Na", "1c", "2/3", "1/3", 0.6515], ["Sb", "1a", 0, 0, 0.6549], ["Sb", "1b", "1/3", "2/3", 0.1791]], "relaxed_in": "r²SCAN+rVV10", "starting_structure": "a calculated one from the Open Quantum Materials Database"}, "ground_state": {"method": "r²SCAN+rVV10", "program": "dft", "energy_above_hull_meV_per_atom": 25, "magnetic_order": "none"}, "notes_on_the_results": {"notes": ["By Löwdin's projections, Sb1's p orbital along the axis of Vzz holds 1.55 electrons, and the two across it 1.56 each on average; Sb2's p orbital along the axis of Vzz holds 1.50 electrons, and the two across it 1.49 each on average. These counts move charge from anions to cations, so they compare only between sites with like neighbours, and to about 0.03 electron. In our tests an imbalance of under 0.2 electron followed the gradient poorly."]}, "run_times": {"this_property": ["r²SCAN+rVV10 single point with electric field gradients (8 atoms, 196 k-points): 44 s on 4 vCPUs (Intel Xeon).", "r²SCAN+rVV10 single point (8 atoms, 196 k-points): 64 s on 4 vCPUs (Intel Xeon).", "Together these used 7.2 vCPU-minutes."]}}